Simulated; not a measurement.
{"series": "Capture at the levels of Ga_Hf–La_Zr in Hf₀.₅Zr₀.₅O₂ in hafnia's polar orthorhombic form, with Hf and Zr in alternate (001) planes", "what_changes": "the charge", "about": "These values are gathered from the members' own records, and the series may have further members that aren't given here. A pair of members is compared in the methods that have both. The methods disagree on it if two put it in opposite orders, each by more than any stated margin, and it's otherwise too close to tell if one is within that margin. Signs are counted likewise. A percentage is null where the mean size is within the margin. Agreement between methods doesn't show that they're right.", "quantities": [{"quantity": "the level above the valence band, in eV", "methods_and_checks": ["DFT, in supercells of 120 to 224 sites, with the screened hybrid HSE06, r²SCAN with 1/ε∞ of exact exchange (DD-r²SCAN), the middle-range hybrid HISS and plain r²SCAN. Each has its own band edges and its own curves, along the line between the two charges' minima. A small v is a vacancy. HSE06's levels passed their lab check, missing 55 measured ones, mostly in Si, Ge and GaN, by 0.13 eV on average (10% of the gap), while HISS's and r²SCAN's failed it. HSE06's differences within a host missed by 0.14 eV, nearly their own mean size, its only three in oxides were about 0.4 eV too shallow, and no gate oxide or silicon nitride was checked."], "members": [{"member": "(0/-1)", "note": "-1 is never the stable charge. Its own record has further notes.", "HSE06": 1.77, "DD-r²SCAN": 1.98, "HISS": 2.41, "r²SCAN": 0.74}, {"member": "(-1/-2)", "note": "-1 is never the stable charge.", "HSE06": 1.24, "DD-r²SCAN": 1.61, "HISS": 1.68, "r²SCAN": 0.63}], "agreement": {"margin": 0.03, "all methods": {"on_each_member's_sign": {"disagree": 0}, "on_each_pair's_order": {"disagree": 0}}, "DD-r²SCAN against HSE06": {"on_each_member's_sign": {"disagree": 0}, "on_each_pair's_order": {"disagree": 0}, "mean_difference": 0.29, "mean_absolute_difference_as_percent_of_the_mean_size": 19.3, "mean_absolute_difference_in_changes_between_members_as_percent_of_their_mean_size": 30.2}, "HISS against HSE06": {"on_each_member's_sign": {"disagree": 0}, "on_each_pair's_order": {"disagree": 0}, "mean_difference": 0.54, "mean_absolute_difference_as_percent_of_the_mean_size": 35.9, "mean_absolute_difference_in_changes_between_members_as_percent_of_their_mean_size": 37.7}, "r²SCAN against HSE06": {"on_each_member's_sign": {"disagree": 0}, "on_each_pair's_order": {"disagree": 0}, "mean_difference": -0.82, "mean_absolute_difference_as_percent_of_the_mean_size": 54.5, "mean_absolute_difference_in_changes_between_members_as_percent_of_their_mean_size": 79.2}}}, {"quantity": "the mean of the two charges' relaxation energies, in eV", "methods_and_checks": ["DFT, in supercells of 120 to 224 sites, with the screened hybrid HSE06, r²SCAN with 1/ε∞ of exact exchange (DD-r²SCAN), the middle-range hybrid HISS and plain r²SCAN. Each has its own band edges and its own curves, along the line between the two charges' minima. A small v is a vacancy. These missed their lab check: 20 in HSE06, mostly in GaN, were too large by 0.17 eV on average (53% of their mean), as an offset and not a factor, though changes within a host were good to 28%."], "members": [{"member": "(0/-1)", "note": "-1 is never the stable charge. Its own record has further notes. HSE06's, DD-r²SCAN's, HISS's and r²SCAN's rest on an extended curve.", "HSE06": 3.35, "DD-r²SCAN": 3.41, "HISS": 3.89, "r²SCAN": 2.69}, {"member": "(-1/-2)", "note": "-1 is never the stable charge. HSE06's, DD-r²SCAN's, HISS's and r²SCAN's rest on an extended curve.", "HSE06": 1.4, "DD-r²SCAN": 1.46, "HISS": 1.62, "r²SCAN": 1.1}], "agreement": {"margin": 0.03, "all methods": {"on_each_member's_sign": {"disagree": 0}, "on_each_pair's_order": {"disagree": 0}}, "DD-r²SCAN against HSE06": {"on_each_member's_sign": {"disagree": 0}, "on_each_pair's_order": {"disagree": 0}, "mean_difference": 0.06, "mean_absolute_difference_as_percent_of_the_mean_size": 2.5, "mean_absolute_difference_in_changes_between_members_as_percent_of_their_mean_size": 0.0}, "HISS against HSE06": {"on_each_member's_sign": {"disagree": 0}, "on_each_pair's_order": {"disagree": 0}, "mean_difference": 0.38, "mean_absolute_difference_as_percent_of_the_mean_size": 16.0, "mean_absolute_difference_in_changes_between_members_as_percent_of_their_mean_size": 16.4}, "r²SCAN against HSE06": {"on_each_member's_sign": {"disagree": 0}, "on_each_pair's_order": {"disagree": 0}, "mean_difference": -0.48, "mean_absolute_difference_as_percent_of_the_mean_size": 20.2, "mean_absolute_difference_in_changes_between_members_as_percent_of_their_mean_size": 18.5}}}, {"quantity": "the classical barrier to capturing an electron, in eV, where the level is in the gap and the curves give one under 2.5", "methods_and_checks": ["DFT, in supercells of 120 to 224 sites, with the screened hybrid HSE06, r²SCAN with 1/ε∞ of exact exchange (DD-r²SCAN), the middle-range hybrid HISS and plain r²SCAN. Each has its own band edges and its own curves, along the line between the two charges' minima. A small v is a vacancy. These missed their lab check: half of 16 in HSE06 were 0.12 to 2.3 eV where the measured activation energy is under 0.09, so a high one doesn't show that the real capture is slow."], "members": [{"member": "(0/-1)", "note": "-1 is never the stable charge. Its own record has further notes. HSE06's, DD-r²SCAN's, HISS's and r²SCAN's rest on an extended curve.", "HSE06": 0.02, "DD-r²SCAN": 0.0, "HISS": 0.03, "r²SCAN": 0.0}, {"member": "(-1/-2)", "note": "-1 is never the stable charge."}]}, {"quantity": "the classical barrier to capturing a hole, in eV, where the level is in the gap and the curves give one under 2.5", "methods_and_checks": ["DFT, in supercells of 120 to 224 sites, with the screened hybrid HSE06, r²SCAN with 1/ε∞ of exact exchange (DD-r²SCAN), the middle-range hybrid HISS and plain r²SCAN. Each has its own band edges and its own curves, along the line between the two charges' minima. A small v is a vacancy. These missed their lab check: half of 16 in HSE06 were 0.12 to 2.3 eV where the measured activation energy is under 0.09, so a high one doesn't show that the real capture is slow."], "members": [{"member": "(0/-1)", "note": "-1 is never the stable charge. Its own record has further notes.", "DD-r²SCAN": 0.08, "HISS": 0.09}, {"member": "(-1/-2)", "note": "-1 is never the stable charge. HSE06's, DD-r²SCAN's, HISS's and r²SCAN's rest on an extended curve.", "HSE06": 0.0, "DD-r²SCAN": 0.03, "HISS": 0.01, "r²SCAN": 0.03}]}]}